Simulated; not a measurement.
{"formula": "Ba4CrNb3O12", "space_group": "Im-3m", "property": "magnetic ground state among collinear orders", "method": {"name": "r²SCAN+U (U = 1 eV on Cr)", "program": "dft", "known_error": "On oxides and halides with a U in our tests, it told rightly whether a magnet has a net moment or is an antiferromagnet in 158 of 184, missed measured ordered moments by 0.3 μB on average, and gave an order to 10 of 11 that really have none. Its competing phases and elements may have used any of our builds. Put on one zero, their energies agreed within 0.13 meV per atom in nine of ten, but about one magnetic run in fifty ended in another state."}, "notes": ["The moments are spins alone, and a site's is that within a sphere whose radius is about 0.4 of its atom's shortest bond."], "caution": "Some of these results are doubtful; see the notes after them.", "structure": {"cell": {"a": 8.139}, "sites": [["Ba", "8c", 0.25, 0.25, 0.25], ["Cr", "2a", 0, 0, 0], ["Nb", "6b", 0, 0.5, 0.5], ["O", "12d", 0.25, 0, 0.5], ["O", "12e", 0.2513, 0, 0]], "relaxed_in": "r²SCAN+U (U = 1 eV on Cr)", "starting_structure": "a calculated one from the Alexandria database"}, "values": {"magnetic_order": "ferrimagnetic", "kind_of_order_is_decided_in_this_method": true, "net_moment_μB_per_formula_unit": 1.0, "magnetisation_T": 0.043, "site_moments_μB": {"Cr": 2.36, "Nb": -0.29}, "spin_polarisation_at_fermi_level_percent": -100, "whole_band_gap_of_the_insulating_spin_eV": 2.83, "list_of_orders": [{"order": "parallel spins on Cr with Nb opposed", "energy_meV_per_magnetic_atom": 0}, {"order": "spins opposed in 1/4 of the Cr–Cr pairs at 7.05 Å", "energy_meV_per_magnetic_atom": 94}, {"order": "spins opposed in all of the Cr–Cr pairs at 7.05 Å", "energy_meV_per_magnetic_atom": 116}, {"order": "spins opposed in half of the Cr–Cr pairs at 7.05 Å", "energy_meV_per_magnetic_atom": 180}]}, "ground_state": {"method": "r²SCAN+U", "program": "dft", "energy_above_hull_meV_per_atom": 16}, "notes_on_the_results": {"notes": ["By their coarse meshes of k-points, the list's energies can be several meV off.", "The polarisation is averaged over about 0.1 eV, and is negative since it favours the minority spin.", "The lowest calculated mixture of competing phases rests on the fitted energy of Cr, with which that metal's compounds are usually off by 0.1 eV for each of its atoms, and seldom by over 0.3. Alloys and other metal-rich compounds of Cr are left out in r²SCAN+U, and one of them might lower the mixture.", "The pairs that O bridges at over 140° are Cr–O–Nb at 4.07 Å (180°), all opposed; and Nb–O–Nb at 4.07 Å (180°), all parallel.", "This is the lowest state found from nine collinear starts. The list's distances and energies, per Cr, are from rougher runs with fewer k-points, on the structure relaxed from parallel spins. With the full k-points, and relaxed only where that promised a gain, the best other state of short period whose large spins aren't parallel (spins opposed in all of the pairs at 7.05 Å) lies 119 meV per Cr higher. An order that turns over less often, as with two layers up and two down, or unevenly, as with one spin in four, lies closer to parallel spins, at +69 meV per Cr with the full k-points, but isn't counted as the best other state. The list leaves out the state without moments, which lies at +2132.", "The electrons with a U may settle in several states, and this is the lowest that a search found in this cell. A run that starts from free atoms' orbitals, with high parallel spins, ends instead in another metallic state. That lies 15 meV per atom above the lowest state that a search of the orbitals finds, with both on a starting guess that a learned potential had relaxed and DFT hadn't.", "The ground state's Fermi level lies about 0.9 eV above a gap of about 1.7 eV, with 2 electrons between them for every 20 atoms. It is a half-metal, with its gap in the majority spin.", "The crystal comes out as a metal with its U, which suits insulators: a U favours moments, and an order of charges or orbitals that would open a gap can be missed."]}}